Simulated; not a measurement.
{"formula": "KLi6BiO6", "space_group": "R-3m", "property": "Bader charges", "method": {"name": "r²SCAN, with Bader's analysis of the density", "program": "our DFT code", "known_error": "In our tests on over 100 crystals, our DFT code's and VASP's mean charges of an element differed by 0.01 e in the median, and by about 0.3 e at most, in perchlorates, where our DFT code's match a calculation with all the electrons."}, "notes": ["A Bader charge is not an oxidation state: in a salt it's usually smaller, and in an alloy it also counts how the atoms share the space.", "Our own script averages the atoms' charges, and gives any maximum of the density on a bond between two like atoms of a non-metal or metalloid to those atoms.", "The values leave out spin–orbit coupling.", "The remaining notes are on the crystal's structure and ground state.", "The gap in r²SCAN is typically 20 to 30% too narrow, by our tests."], "structure": {"cell": {"a": 8.399, "c": 7.287}, "sites": [["K", "3a", 0, 0, 0], ["Li", "18g", 0.3448, 0, 0.5], ["Bi", "3b", 0, 0, 0.5], ["O", "18h", 0.1237, 0.8763, 0.6557]], "relaxed_in": "r²SCAN", "starting_structure": "a measured one from the Crystallography Open Database"}, "values": {"mean_charges_e": {"K": 0.82, "Li": 0.88, "Bi": 2.53, "O": -1.44}, "mean_basin_volumes_Å3": {"K": 18.3, "Li": 2.9, "Bi": 12.8, "O": 16.6}}, "ground_state": {"method": "r²SCAN", "program": "our DFT code", "energy_above_hull_meV_per_atom": 0, "magnetic_order": "none"}, "run_times": {"this_property": ["Our DFT code, r²SCAN single point with Bader charges (14 atoms, 7×7×7 k-mesh): 11 s on 4 vCPUs (AMD EPYC)."]}}